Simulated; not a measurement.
{"formula": "CdZnSe2", "space_group": "Cm", "property": "point defect", "of": {"defect": "Li on Zn's site", "site": ["Zn", "2a", 0.7485, 0, 0.2447]}, "method": {"name": "HSE06 supercell at one k-point, with the atoms held where r²SCAN+rVV10 left them after a search in PBEsol, and corrected for its size", "program": "VASP 6.6.1, with our DFT code for the band gap and the permittivities, and pydefect 0.10.1 for the correction", "known_error": "Only two deep acceptors' levels were checked, which were 0.06 and 0.13 eV deeper than measured."}, "notes": ["Only the nearest neighbours are listed, so longer bonds may be left out.", "A shallow level's depth isn't the hybrid's own, since the model takes its mass and permittivity from the study in r²SCAN.", "The remaining notes are on the crystal's structure and ground state.", "The gap in r²SCAN+rVV10 is typically 20 to 30% too narrow, by our tests."], "caution": "Some of these results are doubtful; see the notes after them.", "values": {"host_band_gap_eV": 1.85, "stable_charges": [0, -1], "transition_levels": [{"charges": "0/-1", "above_valence_band_eV": 0.06, "below_conduction_band_eV": 1.79, "kind": "shallow acceptor"}]}, "structure": {"cell": {"a": 13.726, "b": 4.123, "c": 7.23, "beta": 99.62}, "sites": [["Cd", "2a", 0, 0, 0], ["Cd", "2a", 0.2438, 0, 0.7335], ["Zn", "2a", 0.4926, 0, 0.484], ["Zn", "2a", 0.7485, 0, 0.2447], ["Se", "2a", 0.1949, 0, 0.0709], ["Se", "2a", 0.4381, 0, 0.7878], ["Se", "2a", 0.6731, 0, 0.5285], ["Se", "2a", 0.9295, 0, 0.3179]], "relaxed_in": "r²SCAN+rVV10", "starting_structure": "a calculated one from the Alexandria database"}, "ground_state": {"method": "r²SCAN+rVV10", "program": "our DFT code", "energy_above_hull_meV_per_atom": 10, "magnetic_order": "none"}, "notes_on_the_results": {"notes": ["Charges from +1 to −1 were calculated, in a supercell of 48 atoms whose images lie 11.0 Å apart. There, at one mean-value k-point, away from Γ, VASP relaxed eight defect structures with PBEsol, and then, with r²SCAN+rVV10, the best at each charge that the defect held. A relaxation stops, often at its first step in the second functional, once it is predicted to gain under 4 meV more in the first or 8 meV in the second, and that gain is counted. One that runs out of steps may have up to 50 meV left. The size correction (after Kumagai and Oba) uses a static permittivity of 9.7 to 9.8 by axis. Of two sites it is on the one that is lowest at a charge of −1, by 0.00 eV in PBEsol. Its other charges were started only there, and on another site its levels may differ.", "VASP then ran HSE06 on three of the defect's structures and on the perfect cell, with the atoms held. Those are the states that were stable in r²SCAN or might become so, and the hybrid hasn't tested any other charge. The valence-band top is the perfect cell's highest level, moved by r²SCAN's step from its k-point to the true top, and the gap of 1.8 eV is HSE06's by our DFT code.", "As the Fermi level rises through the gap, the defect's charge goes from 0 to −1. (0/−1) is shallow: no deeper state of its hole was found, and a hydrogen-like model with a calculated band mass of 0.4 free-electron masses binds it by roughly 0.057 eV. No positive state was found to be stable in the gap (though the crossing (+1/−1) lies only 0.03 eV inside the valence band).", "Counting from the valence-band top, the study from r²SCAN+rVV10's energies, in the same gap, has (0/−1) shallow, about 0.057 eV from the valence-band top by a hydrogen-like model.", "At a charge of −1, it has 4 Se at 2.46 to 2.50 Å, where Zn had 4 Se at 2.46 Å.", "In HSE06 some of the charge is in a band at a charge of 0, so that state is left out.", "These further numbers aren't settled. A state at a charge of 0 isn't counted, since some of the charge is in a band. If it is counted, then by HSE06's own states, at +1, 0 and −1, (0/−1) lies 0.21 eV above the valence-band top. The energy of so spread a hole depends on the cell. At its one k-point, the perfect crystal's highest filled level lies 0.13 eV below the valence-band top, and the hole gains up to 0.11 eV by exchange with itself.", "The remaining notes are on the crystal's structure and ground state.", "Another structure of this formula, one built by analogy in space group I-42d, lies 5 meV per atom below the crystal."]}, "run_times": {"this_property": ["Our DFT code, r²SCAN single point, 2 runs (8 atoms): 9 s (48 k-points) and 24 s (200 k-points) on 4 vCPUs (AMD EPYC).", "Our DFT code, r²SCAN single point with band energies, 3 runs (8 atoms): from 8 s (48 k-points, bands at 5 k-points) to 26 s (48 k-points, bands at 108 k-points) on 4 vCPUs (AMD EPYC), summing to 51 s.", "Our DFT code, HSE06 single point (8 atoms, 80 k-points): 1.8 min on 16 vCPUs (AMD EPYC).", "Our DFT code, r²SCAN DFPT Γ-point phonons, permittivity and Born charges with their ground state (8 atoms, 128 k-points, 363-point k-mesh for the density and further k-points of its own for the field's response): 2.2 min on 16 vCPUs (AMD EPYC).", "pydefect, finite-size charge corrections, 9 runs: 2 to 4 s each on 4 vCPUs, summing to 22 s.", "Its runs, timed or not, include those on the perfect crystal, and the semilocal search for the defect's structures."]}}